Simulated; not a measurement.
{"formula": "Mg4NF5", "space_group": "C2/m", "property": "phonon spectrum", "method": {"name": "harmonic phonons by finite displacements in r²SCAN", "program": "The DFT code for the forces and phonopy 4.13 for the interpolation, with our own scripts for the force constants and sums", "known_error": "In our tests of r²SCAN on insulators without moments, the highest optical frequency at Γ, without any longitudinal shift, was typically 1.3% from the measured one (91 crystals) and the entropy at 298 K 1.2% (62), with nine in ten within about 6 and 4%, but one soft polar mode was 30% too low."}, "notes": ["The force constants are from frozen waves at 12 distinct wavevectors, on a superlattice that is at least 11 Å across.", "The LO–TO splitting is from Born charges and ε∞ found by perturbation theory with r²SCAN.", "The optical frequencies at Γ are without the shift of the longitudinal modes.", "The sums over the modes are given whether or not the crystal survives to each temperature, and leave out anharmonicity and thermal expansion.", "An instability between the calculated wavevectors could be missed, as could a weak one to a uniform strain.", "The Debye temperature is that of a Debye spectrum with the same mean frequency, and can lie far from the usual one, which rests on the sound waves.", "The dispersion's lines are in the reciprocal axes of the conventional cell, and run from Γ up to the wave that doubles the primitive cell. A point with * is interpolated, which is least sure for the lowest branches, and can make a real mode imaginary. At ζ = 0 the longitudinal modes have their shift for that direction.", "Wavevectors q are in the reciprocal axes of the conventional cell.", "The remaining notes are on the crystal's structure and ground state.", "The gap of a halide in r²SCAN is typically 25 to 35% too narrow, by our tests."], "structure": {"cell": {"a": 12.768, "b": 3.092, "c": 5.915, "beta": 106.16}, "sites": [["Mg", "4i", 0.1694, 0, 0.1277], ["Mg", "4i", 0.4976, 0, 0.2349], ["N", "2a", 0, 0, 0], ["F", "2c", 0, 0, 0.5], ["F", "4i", 0.3259, 0, 0.1243], ["F", "4i", 0.3325, 0, 0.668]], "relaxed_in": "r²SCAN", "starting_structure": "a calculated one from the Alexandria database"}, "values": {"has_imaginary_modes": false, "highest_frequency_cm-1": 707, "optical_frequencies_at_gamma_cm-1": [57, 148, 168, 186, 192, 203, 234, 245, 252, 257, 272, 277, 288, 305, 310, 369, 387, 390, 413, 420, 435, 446, 497, 512, 563, 603, 635], "highest_longitudinal_frequency_at_gamma_cm-1": 706, "frequencies_at_zone_boundary_cm-1": {"q = (0, 0, 1/2)": [36, 56, 57, 100, 129, 177, 194, 215, 234, 240, 242, 258, 273, 280, 297, 302, 320, 326, 332, 353, 416, 417, 432, 433, 471, 514, 520, 562, 621, 694], "q = (1, 0, 0)": [56, 71, 84, 99, 153, 154, 191, 203, 213, 223, 231, 257, 270, 272, 274, 282, 285, 342, 358, 391, 414, 420, 423, 446, 469, 478, 563, 579, 615, 692], "q = (1, 0, 1/2)": [57, 63, 84, 129, 157, 195, 198, 203, 209, 226, 252, 259, 268, 276, 296, 304, 313, 335, 349, 351, 358, 416, 418, 433, 455, 527, 562, 575, 655, 673], "q = (1/2, 1/2, 0)": [138, 177, 188, 198, 207, 207, 215, 221, 241, 245, 248, 273, 285, 290, 303, 309, 317, 349, 365, 388, 390, 392, 415, 419, 476, 511, 512, 560, 600, 686], "q = (1/2, 1/2, 1/2)": [157, 168, 185, 194, 202, 218, 224, 226, 247, 259, 272, 279, 292, 301, 304, 326, 336, 345, 351, 386, 392, 402, 417, 420, 472, 480, 496, 554, 599, 683]}, "dispersion_cm-1": {"(ζ, 0, 0)": {"ζ = 0": [0, 0, 0, 57, 148, 168, 186, 192, 204, 234, 245, 253, 257, 272, 277, 288, 310, 333, 379, 390, 413, 420, 421, 435, 497, 512, 526, 563, 608, 704], "ζ = 1/2*": [36, 52, 68, 92, 128, 171, 186, 191, 209, 233, 237, 261, 264, 271, 275, 284, 293, 340, 371, 395, 407, 414, 420, 458, 471, 492, 560, 563, 612, 698], "ζ = 1": [56, 71, 84, 99, 153, 154, 191, 203, 213, 223, 231, 257, 270, 272, 274, 282, 285, 342, 358, 391, 414, 420, 423, 446, 469, 478, 563, 579, 615, 692]}, "(0, ζ, 0)": {"ζ = 0": [0, 0, 0, 100, 148, 168, 186, 203, 220, 245, 248, 252, 257, 272, 277, 288, 305, 310, 369, 387, 390, 421, 435, 446, 469, 497, 512, 603, 635, 703], "ζ = 1/2*": [137, 184, 189, 193, 198, 206, 218, 234, 236, 246, 248, 279, 281, 285, 291, 311, 337, 338, 365, 387, 390, 394, 411, 424, 481, 504, 512, 560, 601, 686], "ζ = 1": [56, 71, 84, 99, 153, 154, 191, 203, 213, 223, 231, 257, 270, 272, 274, 282, 285, 342, 358, 391, 414, 420, 423, 446, 469, 478, 563, 579, 615, 692]}, "(0, 0, ζ)": {"ζ = 0": [0, 0, 0, 57, 148, 172, 186, 192, 204, 234, 245, 256, 257, 272, 277, 302, 310, 344, 375, 390, 413, 421, 435, 441, 474, 497, 512, 563, 616, 692], "ζ = 1/4*": [27, 38, 57, 77, 139, 180, 194, 203, 210, 234, 240, 258, 264, 276, 278, 304, 312, 336, 362, 378, 414, 419, 433, 436, 469, 508, 516, 563, 619, 693], "ζ = 1/2": [36, 56, 57, 100, 129, 177, 194, 215, 234, 240, 242, 258, 273, 280, 297, 302, 320, 326, 332, 353, 416, 417, 432, 433, 471, 514, 520, 562, 621, 694]}}, "density_of_states": {"bin_width_cm-1": 40, "percent_of_modes": [0, 2, 3, 5, 9, 11, 13, 12, 9, 7, 10, 5, 6, 1, 2, 3, 2, 2]}, "mean_frequency_cm-1": 330, "mean_frequency_by_element_cm-1": {"Mg": 330, "N": 569, "F": 281}, "debye_temperature_of_the_mean_frequency_K": 632, "widest_gap_cm-1": 0, "zero_point_energy_meV_per_atom": 61.3, "vibrational_free_energy_meV_per_atom": {"50 K": 61, "100 K": 60, "200 K": 52, "298 K": 36, "600 K": -49, "1000 K": -219}, "vibrational_entropy_J_per_K_mol_atoms": {"50 K": 0.7, "100 K": 3.7, "200 K": 11.8, "298 K": 19.0, "600 K": 34.4, "1000 K": 46.7}, "isochoric_heat_capacity_J_per_K_mol_atoms": {"50 K": 1.9, "100 K": 7.4, "200 K": 16.0, "298 K": 19.9, "600 K": 23.5, "1000 K": 24.4}, "isochoric_specific_heat_at_298_K_J_per_g_K": 0.967, "mean_on_site_force_constant_N_per_m": {"Mg": 180, "N": 285, "F": 102}, "rms_displacement_along_one_axis_at_298_K_Å": {"Mg": 0.085, "N": 0.076, "F": 0.104}, "rms_displacement_along_one_axis_at_0_K_Å": {"Mg": 0.052, "N": 0.051, "F": 0.062}, "rms_displacement_by_axis_at_298_K_Å": {"Mg": {"a": 0.077, "b": 0.079, "c": 0.094}, "N": {"a": 0.072, "b": 0.071, "c": 0.082}, "F": {"a": 0.093, "b": 0.115, "c": 0.102}}}, "ground_state": {"method": "r²SCAN", "program": "dft", "energy_above_hull_meV_per_atom": 93, "magnetic_order": "none"}, "notes_on_the_results": {"notes": ["The zone's boundary is listed only where a wave doubles the cell. The softest mode there has 55% of its kinetic energy on Mg and 37% on F, and moves the atoms mostly along b.", "The spectrum has no gap wider than 6 cm⁻¹."]}, "run_times": {"this_property": ["r²SCAN single point, 25 runs (10 atoms, 192 k-points): 12 to 42 s each on 4 vCPUs (Intel Xeon), summing to 11 min.", "r²SCAN single point, 135 runs: from 7 s (20 atoms, 96 k-points) to 79 s (60 atoms, 32 k-points) on 16 vCPUs, summing to 59 min.", "r²SCAN DFPT permittivity and Born charges with their ground state (10 atoms, 135 k-points, further k-points of its own for the field's response): 45 s on 16 vCPUs (Intel Xeon).", "phonopy, phonon spectrum and thermal properties from given force constants (10 atoms): 5 s on 4 vCPUs (AMD EPYC).", "phonopy, phonon density of states from given force constants (10 atoms): 3 s on 4 vCPUs (AMD EPYC).", "phonopy, phonon dispersion from given force constants (10 atoms): 2 s on 4 vCPUs (AMD EPYC).", "Together these used 17 vCPU-hours."]}}